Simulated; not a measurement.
{"film": "amorphous In–Ga–Zn oxide (In:Ga:Zn = 4:2:3)", "defect": "one added H", "method": "Plane-wave PAW DFT in VASP 6.6.1, with the potentials In_d, Ga_d_GW, Zn, O and H, at 450 eV, in a periodic amorphous cell of about 72 metal atoms, made self-consistent at the one k-point (¼, ¼, ¼). Each run begins with a rough one in PBEsol, which in a charged cell gives a BRMIX warning, as it starts from neutral atoms. Every run is a single point at a structure that r²SCAN relaxed in our DFT code, in a cell that a learned potential had quenched. A defect's structure is a minimum from a search about one site. It needn't be the lowest there, nor its charge the stable one. The cell has one defect for about 100 O, and a uniform background cancels any charge. Its O are matched to the perfect film's by the least movement, which also names any vacant site, and a distance from the defect is from the nearest of that site and its H. r²SCAN and LAK are meta-GGAs, and HSE06 is a screened hybrid. A quadrupole coupling, as NMR sees it, is C_Q = eQV_zz/h, where V_zz is the largest principal value in size of the electric field gradient at the nucleus, with the atoms at rest and no spin. η is that tensor's asymmetry, from 0 to 1, and near 1 the sign of C_Q means little. Q is 2.85783 for ²H, −25.58 for ¹⁷O, 772 for ¹¹⁵In, 107 for ⁷¹Ga and 122 for ⁶⁷Zn, in mb (Pyykkö, Mol. Phys. 116, 1328, 2018), the last good to 8%. The cores are frozen, so their polarisation is left out. The atoms described are any H, any hydroxyl's O, the nearest metal to any H on metal and, where electrons are trapped, the nearby metal or pair of metals whose spheres gain most s electrons in r²SCAN. Beside an H, those must also match the metals that hold the electrons in our DFT code. If that leaves no O or no metal, the most changed one is added, which is that within 4 Å whose 1s level the defect moves most, up or down. In, Ga and Zn count as bonded to O within 2.65, 2.35 and 2.5 Å, and to H within 2.45, 2.2 and 2.25, and H to O within 1.3.", "film's_making": "The film is modelled by 6 cubic, periodic and stoichiometric cells of 168 atoms, with no surface and no hydrogen of their own. A learned potential cooled each from a melt, at 10 K/ps from 1,900 to 700 K, at no pressure. 2 more of this film's cells were dropped for beginning to crystallise. r²SCAN relaxed the cells to zero pressure, though a cube keeps a shear stress of about 1 GPa, and aged them: it put a vacancy (neutral, and +2) or a proton at each O, or a hydride beside each metal atom, relaxed, undid that and relaxed again, and kept any form that was over 0.04 eV lower with no O–O or metal–metal bond. A wider search can still find lower ones. A sputtered or ALD film isn't made so, and its structure may differ.", "known_errors": "Against PySCF's r²SCAN with all electrons in 11 small molecules, the gradients at In, Ga and Zn were on average 10 to 12% too small with the usual potentials, and 2 to 4% with semicore ones, which free the next s and p shells. With either they were about 4% too small at O, and 3% too large at H. In four cells of amorphous InGaZnO₄, semicore potentials raised In's by 10%, Ga's by 9% and Zn's by 4%. No value here is corrected for that. In five defects' cells with the usual potentials, a cutoff of 600 eV or four k-points moved an element's in r²SCAN by under 1% on average. No larger cell was tried, and no second code has repeated a film.", "lab_check": "Against seven measured couplings of Zn, Ga and O in crystalline oxides and hydroxides, r²SCAN's median miss was 20%, which misses our bar of 15%, LAK's 20% and HSE06's 18%. r²SCAN's were 20 to 26% too small at three Ga, 43% at the one Zn, and up to 17% too large at three O. With semicore potentials, which we tried afterwards, its median miss was 18%. We found none at In or H, or in a film.", "series": "Quadrupole couplings: added H atoms in amorphous In–Ga–Zn oxide (In:Ga:Zn = 4:2:3)", "cell": {"name": "cell 3, site 147", "atoms_with_no_defect": "In32 Ga16 Zn24 O96", "side_Å": 13.0, "film's_density_g/cm³": 6.04}, "charge": "+1", "hydrogen_is": "a hydroxyl", "atoms_within_4_Å_of_the_defect_or_described_below,_by_their_numbers_in_this_cell,_xyz_in_Å": "H 168: 0.00 0.00 0.00; O 132: -0.77 -0.20 -0.57; O 130: 0.87 0.37 1.61; Zn 64: -0.62 -1.98 -1.19; Zn 53: -2.42 0.57 0.07; Zn 68: -0.09 -1.05 2.42; In 11: 0.40 2.35 1.38; O 95: 1.00 2.53 -0.67; O 83: 1.37 -2.23 -1.41; O 114: -1.77 2.00 1.39; O 147: 0.51 -2.74 1.58; O 99: 3.31 0.32 0.12; In 20: 2.81 1.72 -1.41; In 9: 2.88 0.46 2.10; In 23: 2.35 -2.74 0.40; O 133: -1.80 -0.41 3.21; Zn 60: 2.40 -1.10 -2.72; O 117: -3.63 -0.84 0.73; O 122: -1.65 -3.43 -0.37; O 73: -3.35 0.87 -1.72", "about_this_form": ["The film doesn't go back once this defect is undone, so its changes include a lasting rearrangement."], "nuclei": [{"nucleus": "²H of atom 168", "is": "a hydroxyl's H", "neighbours_(and_how_many_O_each_metal_has)": "nearest O at 0.977 and 1.86 Å; its O has Zn at 1.89 Å (4 O), Zn at 1.93 Å (4 O)", "C_Q_MHz": {"r²SCAN": 0.253, "LAK": 0.252, "HSE06": 0.254}, "η": {"r²SCAN": 0.08, "LAK": 0.08, "HSE06": 0.08}}, {"nucleus": "¹⁷O of atom 132", "is": "a hydroxyl's O", "neighbours_(and_how_many_O_each_metal_has)": "Zn at 1.89 Å (4 O), Zn at 1.93 Å (4 O); H at 0.977 Å", "from_the_defect_Å": 0.98, "in_the_perfect_film": "Zn at 1.86 Å (4 O), Zn at 1.94 Å (4 O), In at 2.06 Å (4 O)", "moved_from_there_Å": 0.26, "in_the_perfect_film_in_r²SCAN": {"C_Q_MHz": -3.5, "η": 0.97}, "C_Q_MHz": {"r²SCAN": -5.72, "LAK": -5.89, "HSE06": 5.84}, "η": {"r²SCAN": 0.99, "LAK": 0.87, "HSE06": 0.99}}, {"nucleus": "⁶⁷Zn of atom 53", "is": "the most changed metal within 4 Å", "neighbours": "O at 1.93, 1.97, 2.05 and 2.05 Å; nearest metal Ga at 3.16 Å", "from_the_defect_Å": 2.48, "in_the_perfect_film": "O at 1.91, 1.94, 1.97 and 2.00 Å; nearest metal In at 2.89 Å", "moved_from_there_Å": 0.37, "in_the_perfect_film_in_r²SCAN": {"C_Q_MHz": 13.1, "η": 0.94}, "C_Q_MHz": {"r²SCAN": -10.8, "LAK": -10.9, "HSE06": -11.0}, "η": {"r²SCAN": 0.77, "LAK": 0.79, "HSE06": 0.77}}], "other_atoms_within_4_Å": {"columns": "the atom (and its neighbours), its distance from the defect in Å, C_Q in MHz in the perfect film in r²SCAN, the same here in r²SCAN, LAK and HSE06, and η here in r²SCAN", "rows": ["O 130 (In2Zn) 1.86 4.84 4.16 3.81 4.39 0.12", "Zn 64 (4 O) 2.40 26.1 22.6 22.9 23.1 0.64", "Zn 68 (4 O) 2.64 18.1 18.1 18.6 18.4 0.40", "In 11 (6 O, was 4 O) 2.76 195 -205 -204 -215 0.76", "O 95 (In2Ga) 2.80 6.33 5.60 5.26 5.80 0.62", "O 83 (In2Zn2) 2.97 -2.08 2.31 2.16 -2.50 0.98", "O 114 (InGaZn2, was InGaZn) 3.01 4.26 2.68 2.44 2.84 0.49", "O 147 (InGaZn) 3.20 3.46 3.58 3.29 3.74 0.45", "O 99 (In3) 3.33 4.54 4.13 3.77 4.43 0.45", "In 20 (5 O) 3.58 124 140 140 147 0.90", "In 9 (5 O) 3.60 -207 -285 -282 -302 0.28", "In 23 (5 O) 3.63 -101 -127 -126 -134 0.74", "O 133 (InZn3) 3.71 2.40 2.34 2.26 2.40 0.55", "Zn 60 (4 O) 3.79 19.2 20.0 20.5 20.4 0.61", "O 117 (Zn4) 3.80 2.01 2.05 1.97 2.09 0.79", "O 122 (InGaZn2) 3.82 -1.30 -1.32 -1.25 -1.40 0.87", "O 73 (InZn3) 3.87 -2.58 2.95 2.84 2.99 0.72"]}, "run_times": ["r²SCAN ground state, with core levels and field gradients, in VASP, 2 runs (168 to 169 atoms): 492 to 706 s each on 16 vCPUs (AMD EPYC, Intel Xeon).", "LAK ground state, with core levels and field gradients, in VASP (169 atoms): 919 s on 16 vCPUs (Intel Xeon).", "HSE06 ground state, with core levels and field gradients, in VASP (169 atoms): 3,923 s on 16 vCPUs (AMD EPYC)."]}